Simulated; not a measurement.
{"formula": "Ir2PdSn4", "space_group": "R-3m", "property": "relaxed structure and formation energy", "method": {"name": "r²SCAN", "program": "our DFT code", "known_error": "On alloys and other crystals with few anions or none in our tests, it missed measured formation enthalpies by 0.05 eV per atom and volumes by 1.5% on average. Its competing phases and elements may have used any of our builds. Put on one zero, their energies agreed within 0.13 meV per atom in nine of ten, but about one magnetic run in fifty ended in another state."}, "notes": ["A learned potential took the relaxation's first steps, and DFT finished it. No distortion of lower symmetry was looked for, except any that an order of spins or orbitals brings, so the crystal may be unstable against one.", "The values with spin–orbit coupling rest on a further run, with no atom moved. All the others leave it out. In our tests on six compounds, our DFT code and VASP differed by 0.01 eV per atom on average in the coupling's effect on the formation energy.", "The hull is built from a list of measured and predicted phases of these elements, in the same method. Most of those were relaxed by a learned potential and then loosely by DFT, which in a few left the potential's cell as it was.", "In our tests the cohesive energies of 22 transition metals missed by 0.4 eV per atom on average, and a compound carries its elements' errors in proportion.", "The states at the Fermi level are averaged over about 0.1 eV.", "A label such as Sn1 counts that element's sites, in the structure's order.", "The formation energy is relative to fcc Ir, fcc Pd (ferromagnetic in r²SCAN, unlike the real metal; the moments lower that metal by about 10 meV per Pd atom) and grey Sn.", "Our list of phases has no other structure of this formula, so none was compared.", "r²SCAN puts grey tin, the reference for Sn, about 0.1 eV per atom too far below white tin, the metal (against the real difference in Mehl et al., arXiv:2010.07168). So a metal's formation energy can be about 0.1 eV too high for each Sn atom, as our fit to measured intermetallics also finds, with a wide scatter. That changes its energy above the hull only where elemental Sn is a competing phase."], "structure": {"cell": {"a": 4.204, "c": 28.242}, "sites": [["Ir", "6c", 0, 0, 0.0982], ["Pd", "3a", 0, 0, 0], ["Sn", "6c", 0, 0, 0.1984], ["Sn", "6c", 0, 0, 0.3826]], "relaxed_in": "r²SCAN", "before_relaxation": {"source": "a calculated one from the Alexandria database", "space_group": "R-3m", "cell": {"a": 4.245, "c": 28.433}, "sites": [["Ir", "6c", 0, 0, 0.0981], ["Pd", "3a", 0, 0, 0], ["Sn", "6c", 0, 0, 0.1988], ["Sn", "6c", 0, 0, 0.3823]]}}, "values": {"formation_energy_eV_per_atom": -0.317, "energy_above_hull_meV_per_atom": 33, "cohesive_energy_eV_per_atom": 4.8, "band_gap_eV": 0.0, "states_at_fermi_level_per_eV_per_atom": 0.4, "unenhanced_sommerfeld_coefficient_mJ_per_K2_per_mol_of_atoms": 0.93, "density_g_per_cm3": 11.13, "volume_Å3_per_atom": 20.58, "magnetic_order": "none", "formation_energy_with_spin_orbit_eV_per_atom": -0.302, "band_gap_with_spin_orbit_eV": 0.0, "states_at_fermi_level_with_spin_orbit_per_eV_per_atom": 0.42, "dimensions_of_bonding": 3, "is_polar": false, "nearest_neighbours_Å": {"Ir–Sn": 2.64, "Ir–Pd": 2.77}, "neighbours": {"Ir": "7 Sn (3 at 2.64, 3 at 2.79 and 1 at 2.83 Å) and 1 Pd at 2.77 Å", "Pd": "2 Ir at 2.77 Å and 6 Sn at 2.80 Å", "Sn1": "4 Ir (3 at 2.64 and 1 at 2.83 Å) and 6 Sn (3 at 3.02 and 3 at 3.43 Å)", "Sn2": "3 Ir at 2.79 Å, 3 Pd at 2.80 Å and 3 Sn at 3.43 Å"}, "lowest_mixture_of_other_formulas": [{"formula": "IrPdSn2", "space_group": "Pmc2_1", "share_of_atoms": 0.571, "formation_energy_eV_per_atom": -0.39, "structure_is_by_analogy": true}, {"formula": "IrSn2", "space_group": "Fm-3m", "share_of_atoms": 0.429, "formation_energy_eV_per_atom": -0.298, "structure_is_from": "the Materials Project"}], "energy_above_that_mixture_meV_per_atom": 33}, "notes_on_the_results": {"notes": ["No lower state came from starting with parallel spins."]}, "run_times": {"relaxation_and_ground_state": ["The learned potential PET-MAD, first guess at the structure, which DFT may not use (7 atoms): 9 s on 4 vCPUs (Intel Xeon).", "Our DFT code, r²SCAN single point, 5 runs (7 atoms): from 14 s (338 k-points, light settings) to 28 s (722 k-points) on 4 vCPUs (Intel Xeon), summing to 1.8 min.", "Our DFT code, r²SCAN relaxation (7 atoms, 338 k-points, 5 steps): 18 s on 4 vCPUs (Intel Xeon).", "Our DFT code, r²SCAN single point with band energies (7 atoms, 392 k-points, bands at 180 k-points): 50 s on 4 vCPUs (Intel Xeon).", "Our DFT code, r²SCAN single point with density of states (7 atoms, 121 k-points, 968-point k-mesh for the density of states): 20 s on 4 vCPUs (Intel Xeon).", "Our DFT code, r²SCAN+SOC single point with density of states (7 atoms, 121 k-points, 968-point k-mesh for the density of states): 11 s on 16 vCPUs (AMD EPYC).", "Together these used 16 vCPU-minutes."]}}